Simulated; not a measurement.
{"series": "on bare Pt(111): SiH₄ loses one H after another, the first as it arrives from the gas", "what_changes": "the number of ligands already lost", "about": "These values are gathered from the members' own records, and the series may have further members that aren't given here. A pair of members is compared in the methods that have both. The methods disagree on it if two put it in opposite orders, each by more than any stated margin, and it's otherwise too close to tell if one is within that margin. Signs are counted likewise. A percentage is null where the mean size is within the margin. Agreement between methods doesn't show that they're right.", "quantities": [{"quantity": "the largest rise on the whole way from the reactants to the products, any desorption included, in eV", "methods_and_checks": [{"for": ["0"], "about": "Plane-wave PAW DFT on slabs in the DFT code, with no zero-point terms. A learned potential proposed the structures, r²SCAN+rVV10 converged them, and any other method is a single point on those. This sort of step missed our check against measurements. Against 10 barriers from the gas to the dissociation of H₂, CH₄ and NH₃ on elemental metals, derived from experiments, r²SCAN+rVV10 was off by 0.34 eV on average (55% of their mean size), and too low in 9. Of 24 differences over 0.3 eV between those cases, r²SCAN+rVV10 had the right sign in 24, and was off by 0.26 eV (35%) on average. Most of the references are for a rigid face, where ours relaxes. That of H₂ on Ru is on the way in from the gas, where ours is a later saddle. No precursor was checked. RPBE has no dispersion term, so can put a state that dispersion binds, as it does a large adsorbed molecule, far too high. The methods' agreement is therefore also counted without it."}, {"for": ["1"], "about": "Plane-wave PAW DFT on slabs in the DFT code, with no zero-point terms. A learned potential proposed the structures, r²SCAN+rVV10 converged them, and any other method is a single point on those. This sort of step hasn't been checked against measurements. Where 17 of our saddles' energies from the gas were set against experiments, mostly for small molecules on silicon and metals, r²SCAN+rVV10 was off by 0.38 eV on average (70% of their mean size), and too low in 16. On the same structures the error was 0.30 eV (55%) in rev-vdW-DF2, 0.28 eV (51%) in RPBE. RPBE has no dispersion term, so can put a state that dispersion binds, as it does a large adsorbed molecule, far too high. The methods' agreement is therefore also counted without it."}], "members": [{"member": "0", "note": "No saddle was found. Its own record lists a doubt.", "r²SCAN+rVV10": 0.0}, {"member": "1", "note": "No saddle was found. Its own record lists a doubt.", "r²SCAN+rVV10": 0.0}]}, {"quantity": "the reaction energy, in eV", "methods_and_checks": [{"for": ["0"], "about": "Plane-wave PAW DFT on slabs in the DFT code, with no zero-point terms. A learned potential proposed the structures, r²SCAN+rVV10 converged them, and any other method is a single point on those. This sort of step missed our check against measurements. Against 10 barriers from the gas to the dissociation of H₂, CH₄ and NH₃ on elemental metals, derived from experiments, r²SCAN+rVV10 was off by 0.34 eV on average (55% of their mean size), and too low in 9. Of 24 differences over 0.3 eV between those cases, r²SCAN+rVV10 had the right sign in 24, and was off by 0.26 eV (35%) on average. Most of the references are for a rigid face, where ours relaxes. That of H₂ on Ru is on the way in from the gas, where ours is a later saddle. No precursor was checked. RPBE has no dispersion term, so can put a state that dispersion binds, as it does a large adsorbed molecule, far too high. The methods' agreement is therefore also counted without it."}, {"for": ["1"], "about": "Plane-wave PAW DFT on slabs in the DFT code, with no zero-point terms. A learned potential proposed the structures, r²SCAN+rVV10 converged them, and any other method is a single point on those. This sort of step hasn't been checked against measurements. Where 17 of our saddles' energies from the gas were set against experiments, mostly for small molecules on silicon and metals, r²SCAN+rVV10 was off by 0.38 eV on average (70% of their mean size), and too low in 16. On the same structures the error was 0.30 eV (55%) in rev-vdW-DF2, 0.28 eV (51%) in RPBE. RPBE has no dispersion term, so can put a state that dispersion binds, as it does a large adsorbed molecule, far too high. The methods' agreement is therefore also counted without it."}], "members": [{"member": "0", "note": "Its own record lists a doubt.", "r²SCAN+rVV10": -1.98, "rev-vdW-DF2": -1.66, "RPBE": -1.03}, {"member": "1", "note": "Its own record lists a doubt.", "r²SCAN+rVV10": -1.03, "rev-vdW-DF2": -0.88, "RPBE": -0.77}], "agreement": {"margin": 0.03, "all methods but RPBE": {"on_each_member's_sign": {"agree": 2, "disagree": 0}, "on_each_pair's_order": {"agree": 1, "disagree": 0}}, "all methods": {"on_each_member's_sign": {"agree": 2, "disagree": 0}, "on_each_pair's_order": {"agree": 1, "disagree": 0}}, "rev-vdW-DF2 against r²SCAN+rVV10": {"on_each_member's_sign": {"agree": 2, "disagree": 0}, "on_each_pair's_order": {"agree": 1, "disagree": 0}, "mean_difference": 0.235, "mean_absolute_difference_as_percent_of_the_mean_size": 15.6, "mean_absolute_difference_in_changes_between_members_as_percent_of_their_mean_size": 17.9}, "RPBE against r²SCAN+rVV10": {"on_each_member's_sign": {"agree": 2, "disagree": 0}, "on_each_pair's_order": {"agree": 1, "disagree": 0}, "mean_difference": 0.605, "mean_absolute_difference_as_percent_of_the_mean_size": 40.2, "mean_absolute_difference_in_changes_between_members_as_percent_of_their_mean_size": 72.6}}}]}